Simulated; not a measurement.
{"formula": "Y4AuAsTe2", "space_group": "P2/m", "property": "optical response and colour of a metal", "method": {"name": "r²SCAN+rVV10", "program": "dft", "known_error": "In our tests on 21 metals, its reflectance near 633 nm missed the measured one by 4 percentage points in the median, but by 19 to 28 in copper, TiN and AuAl₂, and in an earlier test by 38 in VN."}, "notes": ["The spectrum is that of independent particles, without local fields or spin–orbit coupling. The free electrons' damping isn't calculated, but taken as 0.1 eV. The transitions between bands are smeared by 0.1 eV, and their lifetimes, which would smooth peaks and dips, are left out.", "A reflectance is a flat surface's at normal incidence, and the colour is that of its mirror reflection in daylight. They and ε are means over polarisations. The film is free-standing and has that mean ε, and the sunlight is AM1.5G. The sphere is far smaller than the wavelength, and a value for a range is a mean over photon energy. The dip is the lowest clear local minimum from 390 to 750 nm, and its place is only rough.", "The lowest plasmon is taken as the first energy at which ε₁ rises through zero with an ε₂ under 2, or under 5 if that zero is sharp. The strongest peak of energy loss can lie far higher. Over 8 eV ε₁ often grazes zero, so the plasmon can be many eV wide, and another zero could have counted. Its energy hasn't been tested against measurement."], "structure": {"cell": {"a": 7.429, "b": 4.158, "c": 7.415, "beta": 108.69}, "sites": [["Y", "2m", 0.223, 0, 0.7367], ["Y", "2n", 0.2225, 0.5, 0.2412], ["Au", "1a", 0, 0, 0], ["As", "1f", 0, 0.5, 0.5], ["Te", "1e", 0.5, 0.5, 0], ["Te", "1g", 0.5, 0, 0.5]], "relaxed_in": "r²SCAN+rVV10", "starting_structure": "a calculated one from the Alexandria database"}, "values": {"unscreened_plasma_energy_of_free_electrons_eV": 2.61, "least_unscreened_plasma_energy_over_polarisations_eV": 2.51, "polarisation_of_plasmon_and_onset": "none, as they are those of the mean ε", "lowest_plasmon_eV": 14.99, "interband_onset_eV": null, "reflectance_percent": {"450 nm": 33, "550 nm": 26, "633 nm": 24, "650 nm": 23}, "permittivity_at_633_nm": {"ε1": 4.4, "ε2": 4.9}, "dip_in_reflectance": {"wavelength_nm": 670, "reflectance_percent": 22}, "interband_ε2": {"0.5 eV": 47, "0.75 eV": 26, "1 eV": 15, "1.25 eV": 9.2, "1.5 eV": 6.7, "2 eV": 4.8, "3 eV": 8.7, "5 eV": 8.9}, "colour_CIELAB": {"L*": 58, "a*": -1, "b*": -10, "C*": 10}, "sunlight_absorbed_by_an_opaque_piece_percent": 60, "daylight_through_a_10_nm_film_percent": 57, "width_of_hyperbolic_range_eV": 0.0, "absorption_of_a_small_sphere_in_water_um2_per_um3": {"400 to 700 nm": 13, "700 to 1350 nm": 15}, "mean_interband_ε2_from_800_to_2500_nm": 18}, "ground_state": {"method": "r²SCAN+rVV10", "program": "dft", "energy_above_hull_meV_per_atom": 63, "magnetic_order": "none"}, "notes_on_the_results": {"notes": ["The free electrons' plasma energy is 2.61 eV (2.8 at 30° from a, 2.5 along b and 2.5 at 12° from c). The mean ε₁ first rises through zero at 1.58 eV, but with an ε₂ of 6.1 that is too damped to count as a plasmon. The lowest zero that is sharp, or has little loss, is the plasmon at 14.99 eV.", "Up to 8 eV, the mean ε₂ of the transitions between bands has local peaks of 9.9 at 3.8 eV and 9.4 at 5.4 eV. It is already over 1 at 0.3 eV, the lowest energy that is looked at, so no onset is given. A clear window, in which it stays under 1 just above the plasmon, is looked for only where the plasmon lies under 5 eV.", "At 633 nm, depending on the polarisation, the reflectance runs from 21 to 28%, a contrast of 6 points by the unrounded values.", "Between 0.5 and 5 eV, a small sphere of it in water absorbs with its most prominent peak at 1.64 eV, where its cross-section for each volume is 20 μm² per μm³ and ε is −2.0 + 5.8i for the polarisation that absorbs most. By 5 eV that cross-section has risen further, to 39. The sphere's plasmon needs ε₁ near −3.5 and a small ε₂.", "From 5.45 eV to 6.08 eV, ε₁ is negative for one polarisation and positive for another, and that is the widest of several such stretches. But to count as hyperbolic it has to be larger in size than ε₂ in both, and no such range is 0.05 eV wide. Within that stretch it comes nearest at 5.76 eV, where ε is −0.72 + 7.6i along b and 0.86 + 9.0i at 29° from a."]}, "run_times": {"this_property": ["r²SCAN+rVV10 single point with independent-particle optics (8 atoms, 294 k-points, 147-point k-mesh for the optics, 136 bands, k·p interpolation between the k-points): 35 s on 16 vCPUs (AMD EPYC)."]}}